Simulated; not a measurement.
{"formula": "K2ZnF4", "space_group": "I4/mmm", "property": "band gap", "method": {"name": "HSE06, without phonons or spin–orbit coupling, but for the values that name the coupling", "program": "dft"}, "notes": ["Coordinates of k are in the reciprocal axes of the conventional cell."], "values": {"band_gap_eV": 6.8, "gap_type": "indirect", "valence_top_at": "zone-boundary point k = (0.5, 0.5, 0.5)", "conduction_bottom_at": "Γ", "least_direct_gap_eV": 8.13, "least_direct_gap_at": "Γ", "band_gap_with_spin_orbit_eV": 6.8}, "structure": {"cell": {"a": 4.047, "c": 13.049}, "sites": [["K", "4e", 0, 0, 0.3549], ["Zn", "2a", 0, 0, 0], ["F", "4c", 0, 0.5, 0], ["F", "4e", 0, 0, 0.1548]], "relaxed_in": "r²SCAN", "starting_structure": "a measured one from the Crystallography Open Database"}, "ground_state": {"method": "r²SCAN", "program": "dft", "energy_above_hull_meV_per_atom": 0, "band_gap_eV": 5.1, "magnetic_order": "none"}, "notes_on_the_results": {"notes": ["Spin–orbit coupling doesn't change the gap in r²SCAN on this structure, and so is taken not to change HSE06's."], "on_the_method": {"known_error": "In our tests on 19 halides to which it gave over 6 eV, HSE06 was 2 eV narrower than the measured gap on average."}}, "run_times": {"this_property": ["HSE06 single point with band energies (7 atoms, 75 k-points, bands at 4 k-points): 9 s on 16 vCPUs (AMD EPYC).", "r²SCAN+SOC single point with band energies (7 atoms, 100 k-points, with a search for the band edges over many further k-points): 6 s on 16 vCPUs (AMD EPYC).", "Together these used 4.0 vCPU-minutes.", "Of these, the runs added for a study of the band edges with spin–orbit coupling (methods run: r²SCAN+SOC) used 96 vCPU-seconds.", "A calculation may also rest on runs that weren't added for it."]}}